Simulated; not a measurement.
{"title": "On ZnF₂(110), Hacac hands one acac to one Zn atom, and leaves with one of the surface's halogen atoms", "sort": "barrier of a ligand exchange", "process": "A model of a step in thermal atomic layer etching. Materials and reagents are varied systematically, so this pair needn't be a known or workable etch.", "equation": "F* + Hacac → acac* + HF", "notation": "A star marks what is bound to the surface. Each gas is the one written molecule, though some would condense or form dimers, as those of Al and Ga do strongly. acac is acetylacetonate.", "surface": "ZnF₂(110). The reacting atom is one of the top Zn atoms, chosen for its low coordination. It starts with 5 F as neighbours, of which no F is terminal. Only paths that hand the ligand to that atom were searched.", "series": [{"series": "On fluorides and fluorinated surfaces, Hacac hands one acac to a metal atom, and leaves with one of the surface's halogen atoms", "what_changes": "the surface", "here": "ZnF₂(110)"}, {"series": "On surfaces of ZnF₂, Hacac hands one acac to a metal atom, and leaves with one of the surface's halogen atoms", "what_changes": "the face or the site", "here": "ZnF₂(110)"}, {"series": "On the (110) face of a rutile difluoride, Hacac hands one acac to a metal atom, and leaves with one of the surface's halogen atoms", "what_changes": "the compound", "here": "ZnF₂"}, {"series": "On ZnF₂(110), a reagent hands one acac to one Zn atom, and leaves with one of the surface's halogen atoms", "what_changes": "the reagent", "here": "Hacac"}, {"series": "On ZnF₂(110), HL hands one L to one Zn atom, and leaves with one of the surface's halogen atoms", "what_changes": "the ligand L", "here": "acac"}], "method": {"slab": "The slab was cut from the crystal, at r²SCAN+rVV10's lattice, as a stoichiometric and nonpolar one whose ending the learned potential PET-MAD chose. Both its sides were relaxed in r²SCAN+rVV10 before its lowest atoms were held. For this record DFT relaxed all but the 40 held atoms of the slab's 144 (Zn₄₈F₉₆), in a periodic cell of 13.24 by 14.13 Å at 62° (1.65 nm²) that is 27.5 Å high.", "dft": "Plane-wave PAW DFT, with a cutoff of 570 eV (around which the plane waves fade out), the Γ point alone, Gaussian smearing of 0.02 eV and a dipole correction. Each gas is one molecule in a box, at the same cutoff. Structures were converged on r²SCAN+rVV10's own forces, to 0.03 eV/Å unless a doubt says otherwise, by our optimiser, in which a learned potential only chooses the next point. Each energy is then a single point with a search for lower electronic states, magnetic ones included. The values in HSE06-D3(BJ), rev-vdW-DF2, RPBE and ωB97M-V are such single points on r²SCAN+rVV10's structures, and not those methods' own minima or saddles. RPBE has no dispersion term, so can put a state that dispersion binds, as it does a large adsorbed molecule, far too high.", "search": "Paths were searched with the potential PET-MAD (PET-MAD-S 1.6, learned from r²SCAN without spin), with D3(BJ) added. From 32 choices of reacting atoms it relaxed 250 poses with the bonds half made, tried to climb from 50 of them to saddles, and drove the bonds from 20 other starts, and found 23 paths, repeats included. The choices were of these sorts: H goes to a bridging F that isn't bonded to that Zn atom; H goes to a bridging F of the same Zn atom. 4 of the lowest paths were then tried in DFT. The record gives one that runs downhill from the gas if there is one, and otherwise the lowest, preferring those without side reactions. Each saddle has a negative curvature in DFT, and was followed down on both sides. A lower path, or another reaction altogether, may exist. Any barrier between the gas and the path's start wasn't searched for in DFT. Where a path's products lie above its saddle, it was ranked mostly by their energy in the potential. The potential also searched for deeper bound states, from about 30 starts in which the ligand had already passed. By the potential, none was deep enough for its rise to the products to exceed the path's largest.", "zero_point_terms": "They are harmonic, from the vibrations of 19 atoms at and around the reacting bonds, with all the others held. None is given for a value whose free molecule isn't wholly among those atoms.", "warnings": "The optimiser's points go through the program's interface for dynamics, which can warn of a trajectory's energy whenever the search jumps to an unrelated structure. A real change of electronic state at a given structure shows against its single point, and is then listed as a doubt."}, "known_errors": ["This sort missed our check against the temperatures at which chlorosilanes begin to exchange Cl for F on fluoride powders, which tests only an order. Over 14 cases, the path's highest point over the free reagent in r²SCAN+rVV10 put 16 of 22 like pairs (73%) in the measured order, where the mark was 75% and chance gives 50%. No other reagent or sort of surface was tested. Si(CH₃)₄, which doesn't react, lay above SiCl₄ on 5 of the 5 fluorides that have both values, where the mark was 5 of 6. No single step's measured barrier was found.", "A search with twice the effort and another seed led DFT to a highest saddle or a product over 0.1 eV lower in 8 of 28 repeated cases (by up to 1.19 eV), and to another sort of outcome in 3. On bare oxides alone, it found a lower one in 4 of 7. A finer k-mesh changed 14 cases' energies by 0.003 eV on average (0.4% of their mean size), and by at most 0.01.", "Molecules and crystals passed our check of the changes between like cases, against measured or tabulated enthalpies, which include the vibrations that these energies lack. r²SCAN+rVV10's mean errors, with their shares of the enthalpies' mean size, were 0.17 eV (5%) for 19 sublimations of halides, 0.10 eV (9%) for 13 gaseous dimers and adducts, 0.31 eV (33%) for 9 gas reactions that each exchange two to four F for Cl (half of it from InF₃ alone) and 0.33 eV (35%) for 4 reactions that form gaseous acetylacetonates. In the first two groups its values mostly lie above the enthalpies. On r²SCAN+rVV10's structures the four shares were 4, 8, 50 and 52% in HSE06-D3(BJ); 11, 10, 39 and 46% in rev-vdW-DF2; 43, 42, 41 and 53% in RPBE; 4, 5, 35 and 24% in ωB97M-V.", "Energies are electronic ones, extrapolated to no smearing, with no zero-point, thermal or entropy terms and no spin–orbit coupling. They hold for this slab and coverage, and the slab's size wasn't varied for this case."], "doubts": ["Some of these results are doubtful; see the notes after them."], "reacting_bonds": {"site_and_mechanism": "H goes to a bridging F that isn't bonded to that Zn atom", "bonds_to_form": ["O152–Zn43", "H145–F134"], "bonds_to_break": ["H145–O152"], "bonds_free_to_break_or_stay": ["F134–Zn36", "F134–Zn38"]}, "outcome": "One saddle was found on the path. The step's largest rise is from the adsorbed complex to the products apart.", "values": [{"quantity": "barrier", "definition": "The energy of the saddle less that of the adsorbed complex. The path itself starts 0.37 eV above the latter, and no barrier between those two was calculated.", "eV": {"r²SCAN+rVV10": 1.01, "HSE06-D3(BJ)": 0.97, "rev-vdW-DF2": 0.98, "RPBE": 0.96, "ωB97M-V": 0.95}, "agreement": "The slab's 4 methods with dispersion span 0.06 eV, or 6% of r²SCAN+rVV10's value.", "zero_point_term_to_add_eV": {"r²SCAN+rVV10": -0.04}}, {"quantity": "saddle's energy from the gas", "definition": "The energy of the saddle less that of the reactants apart. It's negative where the saddle lies below the gas's level.", "eV": {"r²SCAN+rVV10": -0.84, "HSE06-D3(BJ)": -0.6, "rev-vdW-DF2": -0.48, "RPBE": 0.81, "ωB97M-V": -0.79}, "agreement": "The slab's 4 methods with dispersion agree on the sign, and span 0.36 eV, or 43% of r²SCAN+rVV10's value. RPBE, without dispersion, has the opposite sign to r²SCAN+rVV10."}, {"quantity": "reverse barrier", "definition": "The energy of the saddle less that of the path's end.", "eV": {"r²SCAN+rVV10": 0.05, "HSE06-D3(BJ)": 0.05, "rev-vdW-DF2": 0.08, "RPBE": 0.06, "ωB97M-V": 0.03}, "agreement": "The slab's 4 methods with dispersion span 0.05 eV.", "zero_point_term_to_add_eV": {"r²SCAN+rVV10": 0.0}}, {"quantity": "largest rise", "definition": "Each method's own largest rise from one state to a later one, between the reactants and the products, among the states that it calculated. In r²SCAN+rVV10 it's from the adsorbed complex to the products apart.", "eV": {"r²SCAN+rVV10": 1.93, "HSE06-D3(BJ)": 1.7, "rev-vdW-DF2": 1.64, "RPBE": 1.12, "ωB97M-V": 1.74}, "agreement": "The slab's 4 methods with dispersion span 0.29 eV, or 15% of r²SCAN+rVV10's value.", "zero_point_term_to_add_eV": {"r²SCAN+rVV10": -0.1}}, {"quantity": "adsorption energy", "definition": "The energy of the adsorbed complex less that of the reactants apart. It's negative where the gas binds, before it reacts. Only places near the reacting sites were searched.", "eV": {"r²SCAN+rVV10": -1.86, "HSE06-D3(BJ)": -1.57, "rev-vdW-DF2": -1.46, "RPBE": -0.14, "ωB97M-V": -1.74}, "agreement": "The slab's 4 methods with dispersion agree on the sign, and span 0.40 eV, or 22% of r²SCAN+rVV10's value. RPBE, without dispersion, has the same sign as r²SCAN+rVV10."}, {"quantity": "reaction energy", "definition": "The energy of the products apart less that of the reactants apart. It's negative where the step releases energy. The surface after was relaxed from this path's end, and may not be in its lowest form.", "eV": {"r²SCAN+rVV10": 0.07, "HSE06-D3(BJ)": 0.13, "rev-vdW-DF2": 0.18, "RPBE": 0.98, "ωB97M-V": 0.0}, "agreement": "The slab's 4 methods with dispersion span 0.18 eV. RPBE, without dispersion, has the same sign as r²SCAN+rVV10."}, {"quantity": "reaction energy before anything leaves", "definition": "The energy of the path's end less that of the reactants apart.", "eV": {"r²SCAN+rVV10": -0.9, "HSE06-D3(BJ)": -0.64, "rev-vdW-DF2": -0.56, "RPBE": 0.75, "ωB97M-V": -0.83}, "agreement": "The slab's 4 methods with dispersion agree on the sign, and span 0.34 eV, or 38% of r²SCAN+rVV10's value. RPBE, without dispersion, has the opposite sign to r²SCAN+rVV10."}, {"quantity": "desorption energy of what leaves", "definition": "The energy of the products apart less that of the path's end. It includes the surface's relaxation afterwards, and no barrier to it was searched for.", "eV": {"r²SCAN+rVV10": 0.97, "HSE06-D3(BJ)": 0.78, "rev-vdW-DF2": 0.74, "RPBE": 0.23, "ωB97M-V": 0.82}, "agreement": "The slab's 4 methods with dispersion agree on the sign, and span 0.23 eV, or 24% of r²SCAN+rVV10's value. RPBE, without dispersion, has the same sign as r²SCAN+rVV10.", "zero_point_term_to_add_eV": {"r²SCAN+rVV10": -0.07}}, {"quantity": "reaction energy once the surface has settled", "definition": "The same equation's energy, with the surface after in the lowest form that a separate search found for the ligand on that atom. It was relaxed by DFT, at a cutoff of 570 eV throughout, and no path to it was calculated. This record's doubts don't cover that form.", "eV": {"r²SCAN+rVV10": -0.44, "rev-vdW-DF2": -0.25, "RPBE": 0.48, "HSE06-D3(BJ)": -0.43, "ωB97M-V": -0.49}, "agreement": "The slab's 4 methods with dispersion agree on the sign, and span 0.24 eV, or 55% of r²SCAN+rVV10's value. RPBE, without dispersion, has the opposite sign to r²SCAN+rVV10."}], "rate_constants": {"about": "log₁₀ of rates in s⁻¹ over one saddle at one site, by harmonic transition-state theory. Each takes its method's energies, and r²SCAN+rVV10's quantum vibrations of the atoms that the zero-point terms cover, with those under 50 cm⁻¹ raised to that. The spread is that of the methods with dispersion. It isn't the whole error, since tunnelling, other paths, anharmonic motion and the other atoms' entropy are left out. None is given where a barrier is too low for the theory, or from a molecule that the method binds by under 3kT. They haven't been checked against measurements, and aren't rates of growth or etching.", "tables": [{"of": "From the adsorbed complex over the saddle. The molecule can desorb instead, so this doesn't rank gases by how readily they react. The products lie above this saddle, so the whole step can be far slower.", "rates": [{"celsius": 150, "log10_per_second": {"r²SCAN+rVV10": 1.1, "HSE06-D3(BJ)": 1.6, "rev-vdW-DF2": 1.5, "RPBE": 1.8, "ωB97M-V": 1.9}, "spread_in_decades": 0.8}, {"celsius": 250, "log10_per_second": {"r²SCAN+rVV10": 3.4, "HSE06-D3(BJ)": 3.8, "rev-vdW-DF2": 3.7, "RPBE": 4.0, "ωB97M-V": 4.0}, "spread_in_decades": 0.6}, {"celsius": 350, "log10_per_second": {"r²SCAN+rVV10": 5.0, "HSE06-D3(BJ)": 5.3, "rev-vdW-DF2": 5.2, "RPBE": null, "ωB97M-V": 5.5}, "spread_in_decades": 0.5}]}, {"of": "Backwards from the path's end over the saddle. The molecule can desorb instead, so this doesn't rank gases by how readily they react.", "rates": [{"celsius": 150, "log10_per_second": {"r²SCAN+rVV10": null, "HSE06-D3(BJ)": null, "rev-vdW-DF2": 11.9, "RPBE": null, "ωB97M-V": null}}, {"celsius": 250, "log10_per_second": {"r²SCAN+rVV10": null, "HSE06-D3(BJ)": null, "rev-vdW-DF2": 12.1, "RPBE": null, "ωB97M-V": null}}]}]}, "notes": ["Where two minima follow each other on the path, the saddle between them wasn't located. They can differ in conformation or in bonding.", "The potential also found a route to the products apart with no saddle, whose top it puts at -0.7 eV, so the gas may be able to leave without crossing this one."], "states": {"about": "All of these are r²SCAN+rVV10's, unless a key names another method. An atom's number is its place in the cell, and a bonded neighbour is any atom within about 1.3 times the sum of the covalent radii, which at a saddle can be a mere contact. Energies count from the surface before the step, with any arriving gas far away. An imaginary wavenumber is from DFT's curvature along a direction that the optimiser's model gave, so its size is a lower limit. Stiff vibrations are the harmonic ones above 1300 cm⁻¹, of the atoms around the reacting bonds alone. A slab's gap and edges are those of the whole thin slab at its k-points, surface states and underside included, so they aren't the material's own. Where a molecule has no bound empty level, its LUMO is a state of its box. The dipole is the whole cell's, and is positive where its positive end is on top.", "in_order": [{"state": "the surface before the step", "is": "a minimum", "lengths_Å": {"F134–Zn36": 1.93, "F134–Zn38": 1.93}, "bonded_neighbours_Å": {"Zn36": "F133 1.93, F134 1.93, F121 2.08, F120 2.09, F119 2.12, F122 2.12", "Zn38": "F135 1.93, F134 1.93, F124 2.08, F123 2.09, F122 2.12, F125 2.12", "Zn43": "F87 1.96, F100 2.00, F97 2.00, F120 2.00, F123 2.00", "F134": "Zn36 1.93, Zn38 1.93"}, "bader_charges_e": {"Zn36": 1.52, "Zn38": 1.52, "Zn43": 1.52, "F134": -0.75}, "gap_eV": {"r²SCAN+rVV10": 3.8, "HSE06-D3(BJ)": 5.56}, "band_edges_from_the_vacuum_eV": {"r²SCAN+rVV10": {"highest_filled": -8.33, "lowest_empty": -4.53}, "HSE06-D3(BJ)": {"highest_filled": -9.63, "lowest_empty": -4.06}}, "dipole_e_Å": -0.01}, {"state": "the arriving gas", "is": "a molecule of C₅H₈O₂", "lengths_Å": {"H145–O152": 1.03}, "stiff_vibrations_per_cm": [1368, 1594, 2596], "bonded_neighbours_Å": {"H145": "O152 1.03", "O152": "H145 1.03, C150 1.31"}, "bader_charges_e": {"H145": 0.64, "O152": -1.2}, "homo_lumo_gap_eV": {"r²SCAN+rVV10": 4.08, "HSE06-D3(BJ)": 4.96}}, {"state": "the adsorbed complex", "is": "a minimum off the path, the lowest that was found with the gas whole, which may lie at another site", "energy_eV": -1.86, "lengths_Å": {"H145–O152": 1.03, "O146–Zn44": 2.04, "O152–Zn43": 2.18}, "stiff_vibrations_per_cm": [1594, 2583], "bonded_neighbours_Å": {"Zn43": "F87 2.00, F100 2.02, F97 2.02, F123 2.02, F120 2.03, O152 2.18", "Zn44": "F91 2.02, F103 2.03, F100 2.04, F126 2.04, F123 2.06, O146 2.04", "H145": "O152 1.03", "O146": "C147 1.28, Zn44 2.04", "O152": "H145 1.03, C150 1.34, Zn43 2.18"}, "bader_charges_e": {"Zn43": 1.52, "Zn44": 1.53, "H145": 0.65, "O146": -1.23, "O152": -1.2, "sum over the atoms from the gas": 0.13}, "gap_eV": {"r²SCAN+rVV10": 3.55, "HSE06-D3(BJ)": 4.56}, "dipole_e_Å": 0.91, "other_bonds_since_the_reactants": "Zn44–O146 formed"}, {"state": "the path's start", "is": "a minimum", "energy_eV": -1.49, "lengths_Å": {"O152–Zn43": 2.1, "H145–F134": 1.57, "H145–O152": 1.01, "F134–Zn36": 2.02, "F134–Zn38": 2.05}, "other_bonds_since_the_reactants": "Zn44–O146 formed"}, {"state": "intermediate 1", "is": "a minimum", "energy_eV": -1.49, "lengths_Å": {"O152–Zn43": 2.1, "H145–F134": 1.58, "H145–O152": 1.0, "F134–Zn36": 2.02, "F134–Zn38": 2.04}, "other_bonds_since_the_reactants": "Zn44–O146 formed"}, {"state": "the saddle", "is": "a saddle", "energy_eV": -0.84, "lengths_Å": {"O152–Zn43": 1.94, "H145–F134": 0.96, "H145–O152": 2.14, "F134–Zn36": 2.97, "F134–Zn38": 2.21}, "angles_deg": {"H145–O152–Zn43": 83, "O152–H145–F134": 120, "Zn36–F134–H145": 128, "Zn38–F134–H145": 103}, "imaginary_wavenumber_per_cm": 196, "stiff_vibrations_per_cm": [1473, 3360], "bonded_neighbours_Å": {"Zn36": "F133 1.91, F122 1.97, F120 1.98, F119 2.00, F121 2.07", "Zn38": "F135 1.93, F123 1.98, F125 2.03, F122 2.05, F124 2.07, F134 2.21", "Zn43": "O152 1.94, F100 2.01, F87 2.05, F123 2.07, F97 2.08, F120 2.13", "F134": "H145 0.96, Zn38 2.21", "H145": "F134 0.96", "O152": "C150 1.28, Zn43 1.94"}, "bader_charges_e": {"Zn36": 1.51, "Zn38": 1.52, "Zn43": 1.51, "F134": -0.76, "H145": 0.76, "O152": -1.25}, "gap_eV": {"r²SCAN+rVV10": 2.33, "HSE06-D3(BJ)": 3.31}, "dipole_e_Å": 0.57, "other_bonds_since_the_reactants": "Zn44–O146 formed"}, {"state": "the path's end", "is": "a minimum", "energy_eV": -0.9, "lengths_Å": {"O152–Zn43": 1.94, "H145–F134": 1.01, "H145–O152": 2.51, "F134–Zn36": 3.16, "F134–Zn38": 2.15}, "stiff_vibrations_per_cm": [1524, 2379], "bonded_neighbours_Å": {"Zn36": "F133 1.91, F122 1.96, F120 1.98, F119 2.00, F121 2.07", "Zn38": "F135 1.93, F123 2.00, F125 2.04, F122 2.05, F124 2.08, F134 2.15", "Zn43": "O152 1.94, F100 2.02, F87 2.06, F123 2.08, F120 2.11, F97 2.12", "F134": "H145 1.01, Zn38 2.15", "H145": "F134 1.01", "O152": "C150 1.27, Zn43 1.94"}, "bader_charges_e": {"Zn36": 1.51, "Zn38": 1.52, "Zn43": 1.52, "F134": -0.77, "H145": 0.73, "O152": -1.24}, "gap_eV": {"r²SCAN+rVV10": 2.52, "HSE06-D3(BJ)": 3.5}, "dipole_e_Å": 0.63, "other_bonds_since_the_reactants": "Zn44–O146 formed"}, {"state": "the surface after the step", "is": "a minimum", "lengths_Å": {"O152–Zn43": 1.93}, "stiff_vibrations_per_cm": [1487], "bonded_neighbours_Å": {"Zn36": "F133 1.92, F122 1.97, F119 1.97, F120 1.98, F121 2.07", "Zn38": "F135 1.92, F123 1.94, F125 1.97, F122 2.01, F124 2.06", "Zn43": "O152 1.93, F100 2.02, F123 2.05, F97 2.16, F120 2.20, F87 2.23", "O152": "C150 1.27, Zn43 1.93"}, "bader_charges_e": {"Zn36": 1.51, "Zn38": 1.51, "Zn43": 1.51, "O152": -1.24}, "gap_eV": {"r²SCAN+rVV10": 2.1, "HSE06-D3(BJ)": 3.03}, "band_edges_from_the_vacuum_eV": {"r²SCAN+rVV10": {"highest_filled": -5.99, "lowest_empty": -3.9}, "HSE06-D3(BJ)": {"highest_filled": -6.45, "lowest_empty": -3.42}}, "dipole_e_Å": 0.61, "other_bonds_since_the_reactants": "Zn44–O146 formed"}, {"state": "the leaving gas", "is": "a molecule of HF", "lengths_Å": {"H145–F134": 0.92}, "stiff_vibrations_per_cm": [4093], "bonded_neighbours_Å": {"F134": "H145 0.92", "H145": "F134 0.92"}, "bader_charges_e": {"F134": -0.72, "H145": 0.72}, "homo_lumo_gap_eV": {"r²SCAN+rVV10": 9.74, "HSE06-D3(BJ)": 10.74}}]}, "structures": {"about": "Positions in Å of the reacting groups and the atoms that hold them, with the vacuum along +z. The minima and saddles are r²SCAN+rVV10's. The slab is periodic in its plane, so two bonded atoms may be printed a cell apart.", "the path's start": "Zn36 6.63 4.65 13.94; Zn38 6.65 7.81 13.91; Zn43 9.90 6.27 13.83; Zn44 9.93 9.36 13.94; F87 9.90 6.19 11.86; F97 11.16 4.66 14.01; F100 11.21 7.76 13.78; F119 6.65 3.08 12.57; F120 8.68 4.61 13.93; F121 4.57 4.70 14.03; F122 6.55 6.21 12.60; F123 8.63 7.85 13.57; F124 4.58 7.76 14.03; F125 6.54 9.42 12.55; F133 6.61 3.13 15.15; F134 6.87 6.22 15.18; F135 6.66 9.32 15.12; H145 8.32 6.32 15.79; O146 10.13 9.29 15.91; C147 10.82 8.87 16.85; C148 11.68 9.82 17.62; C149 10.80 7.50 17.34; C150 10.00 6.50 16.91; C151 9.92 5.15 17.52; O152 9.26 6.67 15.79; H153 12.70 9.43 17.67; H154 11.30 9.91 18.64; H155 11.69 10.80 17.13; H156 11.44 7.28 18.18; H157 10.40 5.12 18.50; H158 10.42 4.43 16.86; H159 8.88 4.83 17.62", "the saddle": "Zn36 6.64 4.54 13.77; Zn38 6.65 7.95 13.81; Zn43 9.97 6.26 13.94; Zn44 9.84 9.34 13.97; F87 9.93 6.19 11.89; F97 11.21 4.60 13.74; F100 11.22 7.82 13.69; F119 6.64 2.98 12.51; F120 8.62 4.63 13.82; F121 4.60 4.72 14.04; F122 6.50 6.21 12.74; F123 8.60 7.75 13.49; F124 4.60 7.78 14.04; F125 6.56 9.49 12.51; F133 6.59 3.16 15.09; F134 7.31 6.79 15.58; F135 6.59 9.40 15.07; H145 8.17 7.17 15.77; O146 9.50 8.61 15.76; C147 10.35 8.65 16.73; C148 10.77 10.01 17.21; C149 10.87 7.50 17.31; C150 10.65 6.20 16.83; C151 11.31 5.04 17.52; O152 9.89 5.90 15.85; H153 11.38 9.96 18.11; H154 9.88 10.61 17.39; H155 11.36 10.50 16.43; H156 11.55 7.62 18.14; H157 11.91 5.34 18.37; H158 11.95 4.52 16.80; H159 10.54 4.34 17.84", "the path's end": "Zn36 6.64 4.53 13.76; Zn38 6.67 7.94 13.86; Zn43 9.95 6.27 13.94; Zn44 9.84 9.33 13.95; F87 9.93 6.19 11.88; F97 11.22 4.60 13.65; F100 11.21 7.82 13.72; F119 6.64 2.97 12.51; F120 8.62 4.63 13.83; F121 4.60 4.71 14.04; F122 6.51 6.22 12.76; F123 8.61 7.77 13.42; F124 4.61 7.77 14.06; F125 6.56 9.48 12.52; F133 6.59 3.16 15.09; F134 7.49 6.96 15.59; F135 6.58 9.43 15.08; H145 8.30 7.54 15.73; O146 9.42 8.51 15.74; C147 10.28 8.56 16.72; C148 10.65 9.93 17.18; C149 10.83 7.44 17.31; C150 10.70 6.11 16.84; C151 11.36 5.01 17.61; O152 10.06 5.75 15.81; H153 11.23 9.91 18.10; H154 9.75 10.54 17.30; H155 11.27 10.40 16.41; H156 11.47 7.60 18.16; H157 11.90 5.37 18.49; H158 12.05 4.48 16.94; H159 10.60 4.29 17.92"}, "notes_on_the_results": {"doubts": ["This path leaves the surface 0.51 eV above its lowest form, so its reaction energy, and any rise to its products, overstate what the exchange has to cost."]}, "run_times": ["search for a molecule's low forms with the learned potential OrbMol-v2, 2 runs (2 to 15 atoms): 16 to 105 s each on 8 vCPUs (AMD EPYC).", "search for the step's paths with the learned potential PET-MAD and D3(BJ) (159 atoms): 8,342 s on 16 vCPUs (AMD EPYC).", "r²SCAN+rVV10 relaxation, with the learned potential PET-MAD choosing the steps, 10 runs (144 to 159 atoms): 42 to 202 s each on 16 vCPUs (AMD EPYC, Intel Xeon).", "r²SCAN+rVV10 single point, with a search for lower electronic states, 14 runs (144 to 159 atoms): 76 to 698 s each on 16 vCPUs (AMD EPYC, AMD EPYC 9755, Intel Xeon, Intel Xeon 6975P-C).", "r²SCAN+rVV10 relaxation of a molecule in the DFT code, with the learned potential PET-MAD choosing the steps, 3 runs (2 to 15 atoms): 15 to 42 s each on 8 vCPUs (AMD EPYC, Intel Xeon).", "r²SCAN+rVV10 single point of a molecule in the DFT code, with a search for lower electronic states, 5 runs (2 to 15 atoms): 13 to 48 s each on 8 vCPUs (AMD EPYC).", "r²SCAN+rVV10 search for saddles and their ends in the DFT code, with the learned potential PET-MAD choosing the steps (159 atoms): 15,906 s on 16 vCPUs (Intel Xeon).", "rev-vdW-DF2 single point of a molecule in the DFT code, with a search for lower electronic states, 4 runs (2 to 15 atoms): 14 to 31 s each on 8 vCPUs (AMD EPYC).", "RPBE single point of a molecule in the DFT code, with a search for lower electronic states, 4 runs (2 to 15 atoms): 8 to 18 s each on 8 vCPUs (AMD EPYC).", "HSE06-D3(BJ) single point of a molecule in the DFT code, with a search for lower electronic states, 3 runs (2 to 15 atoms): 13 to 35 s each on 8 vCPUs (AMD EPYC).", "ωB97M-V single point of a molecule in the DFT code, with a search for lower electronic states, 3 runs (2 to 15 atoms): 36 to 111 s each on 8 vCPUs (AMD EPYC).", "rev-vdW-DF2 single point, with a search for lower electronic states, 3 runs (144 to 157 atoms): 45 to 83 s each on 16 vCPUs (AMD EPYC).", "RPBE single point, with a search for lower electronic states, 3 runs (144 to 157 atoms): 37 to 52 s each on 16 vCPUs (AMD EPYC).", "HSE06-D3(BJ) single point, with a search for lower electronic states (144 atoms): 18 s on one H100.", "ωB97M-V single point, with a search for lower electronic states, 3 runs (144 to 157 atoms): 36 to 52 s each on one H200.", "rev-vdW-DF2 single points on 4 structures in the DFT code, with a search for lower electronic states (159 atoms): 326 s on 16 vCPUs (AMD EPYC).", "RPBE single points on 4 structures in the DFT code, with a search for lower electronic states (159 atoms): 431 s on 16 vCPUs (AMD EPYC 9755).", "HSE06-D3(BJ) single points on 4 structures in the DFT code, with a search for lower electronic states (159 atoms): 76 s on one H100.", "ωB97M-V single points on 4 structures in the DFT code, with a search for lower electronic states (159 atoms): 188 s on one H100.", "r²SCAN+rVV10 force constants by finite differences in the DFT code, 5 runs (144 to 159 atoms): 1,371 to 3,525 s each on 16 vCPUs (AMD EPYC, AMD EPYC 9755, Intel Xeon, Intel Xeon 6975P-C).", "r²SCAN+rVV10 force constants by finite differences in the DFT code, 2 runs (2 to 15 atoms): 41 to 133 s each on 8 vCPUs (AMD EPYC).", "search for bound states with the learned potential PET-MAD and D3(BJ) (159 atoms): 376 s on 16 vCPUs (AMD EPYC).", "HSE06-D3(BJ) single point, with a search for lower electronic states, 2 runs (144 to 157 atoms): 18 to 21 s each on one H200.", "search for low forms with the learned potential PET-MAD and D3(BJ) (157 atoms): 2,054 s on 16 vCPUs (AMD EPYC).", "r²SCAN+rVV10 relaxation of a molecule in the DFT code, with the learned potential OrbMol-v2 choosing the steps, 2 runs (2 to 15 atoms): 12 to 28 s each on 16 vCPUs (AMD EPYC).", "HSE06-D3(BJ) single point of a molecule in the DFT code, with a search for lower electronic states (15 atoms): 13 s on one H200.", "ωB97M-V single point of a molecule in the DFT code, with a search for lower electronic states (15 atoms): 21 s on one H200."]}